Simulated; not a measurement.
{"formula": "YCdInS4", "space_group": "Imma", "property": "effective masses", "method": {"name": "r²SCAN without spin–orbit coupling or phonons, as the bare bands' conductivity masses, averaged over each edge's carriers at 300 K", "program": "The DFT code and BoltzTraP2 26.3.1", "known_error": "In our tests against HSE06 with spin–orbit coupling, r²SCAN's mean masses were 8% off for the electrons of 12 semiconductors and 13% off for the holes of nine, which were mostly too light."}, "notes": ["A carrier's mass is the harmonic mean over directions.", "The distance to the next band is the least at one k-point, among the states within 0.1 eV of the edge.", "The remaining notes are on the crystal's structure and ground state.", "The gap in r²SCAN is typically 20 to 30% too narrow, by our tests."], "values": {"electron_mass_mₑ": 0.2, "electron_masses_by_direction_mₑ": {"along b": 0.18, "along c": 0.22, "along a": 0.22}, "electron_density_of_states_mass_mₑ": 0.2, "effective_density_of_conduction_states_at_300_K_per_cm3": 2.2e+18, "conduction_bottom_at": "Γ", "distance_to_the_next_conduction_band_eV": 0.37, "hole_mass_mₑ": 1.1, "hole_masses_by_direction_mₑ": {"along b": 0.66, "along a": 1.5, "along c": 1.6}, "hole_density_of_states_mass_mₑ": 1.9, "effective_density_of_valence_states_at_300_K_per_cm3": 6.8e+19, "valence_top_at": "Γ", "distance_to_the_next_valence_band_eV": 0.0}, "structure": {"cell": {"a": 7.812, "b": 7.873, "c": 11.12}, "sites": [["Y", "4a", 0, 0, 0], ["Cd", "4e", 0, 0.25, 0.6239], ["In", "4c", 0.25, 0.25, 0.25], ["S", "8h", 0, 0.0223, 0.2469], ["S", "8i", 0.2385, 0.25, 0.0109]], "relaxed_in": "r²SCAN", "starting_structure": "a calculated one from the Alexandria database"}, "ground_state": {"method": "r²SCAN", "program": "dft", "energy_above_hull_meV_per_atom": 31, "magnetic_order": "none"}, "run_times": {"this_property": ["r²SCAN single point with band energies (14 atoms, 3×3×3 k-mesh, bands at 33 k-points): 29 s on 4 vCPUs (Intel Xeon).", "r²SCAN single point with band energies, 5 runs (14 atoms, 3×3×3 k-mesh): from 10 s (bands at 182 k-points) to 42 s (bands at 320 k-points) on 16 vCPUs, summing to 1.8 min.", "BoltzTraP2, band interpolation and Boltzmann transport (14 atoms, 9 bands, 646 irreducible k-points): 14 s on 4 vCPUs (AMD EPYC).", "Together these used 32 vCPU-minutes."]}}